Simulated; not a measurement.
{"formula": "Cu2Al2Te3Se", "space_group": "C2", "property": "Raman spectrum", "method": {"name": "harmonic modes at Γ, from force constants by displacements in r²SCAN+rVV10, and Born charges and Raman tensors by perturbation theory in r²SCAN, with Placzek's formula for a powder's areas at 532 nm and 300 K, off resonance", "program": "The DFT code, with our own scripts for the modes, their symmetries and their areas", "known_error": "In our tests on 40 insulators, half of 110 measured Raman lines were met within 1.4%, and nine in ten within 7%; the line of largest area was the one that is measured strongest in 8 of 10 crystals (whose spectra we took from memory), and no efficiency was set against a measured one."}, "notes": ["Strongest means of largest area. Widths aren't calculated, and a narrow line may stand taller.", "Only a few kinds of bond are examined in naming a mode's motion, so it may also stretch others.", "Copper's filled 3d levels lie too high in r²SCAN, which often makes the gap far too narrow, so the electrons' response may be several times too large.", "Stability away from Γ wasn't calculated.", "The values leave out spin–orbit coupling.", "The remaining notes are on the crystal's structure and ground state.", "r²SCAN+rVV10 puts Cu's and Ag's filled d levels too high, so such a compound's gap is typically 0.6 to 1.1 eV too narrow, and can close."], "caution": "Some of these results are doubtful; see the notes after them.", "structure": {"cell": {"a": 13.076, "b": 5.901, "c": 5.909, "beta": 116.39}, "sites": [["Cu", "4c", 0.1195, 0, 0.8569], ["Al", "4c", 0.1204, 0.474, 0.3827], ["Te", "2a", 0, 0.7421, 0], ["Te", "4c", 0.2498, 0.7359, 0.7594], ["Se", "2b", 0, 0.236, 0.5]], "relaxed_in": "r²SCAN+rVV10", "starting_structure": "a calculated one from the Open Quantum Materials Database"}, "values": {"lines_allowed_by_symmetry": 21, "strongest_line_cm-1": 152, "strongest_line_percent_of_area": 28, "strongest_line_efficiency_1e-9_per_cm_per_sr": 1700, "total_efficiency_1e-9_per_cm_per_sr": 5900, "lines": [{"frequency_cm-1": 60, "symmetry": "A", "area_percent_of_strongest": 7, "kinetic_energy_and_motion": "Te 46%, Cu 42%"}, {"frequency_cm-1": 61, "symmetry": "B", "area_percent_of_strongest": 7, "kinetic_energy_and_motion": "Cu 44%, Te 43%"}, {"frequency_cm-1": 83, "symmetry": "B", "area_percent_of_strongest": 7, "kinetic_energy_and_motion": "Te 52%, Cu 31%"}, {"frequency_cm-1": 87, "symmetry": "A", "area_percent_of_strongest": 5, "kinetic_energy_and_motion": "Te 59%, Cu 30%"}, {"frequency_cm-1": 89, "symmetry": "A", "area_percent_of_strongest": 23, "kinetic_energy_and_motion": "Te 55%, Cu 29%"}, {"frequency_cm-1": 93, "symmetry": "B", "area_percent_of_strongest": 6, "kinetic_energy_and_motion": "Te 46%, Se 26%, Al 15%"}, {"frequency_cm-1": 145, "symmetry": "A", "area_percent_of_strongest": 72, "kinetic_energy_and_motion": "Te 53%, Cu 45%"}, {"frequency_cm-1": 147, "symmetry": "B", "area_percent_of_strongest": 2, "kinetic_energy_and_motion": "Te 73%, Se 19%"}, {"frequency_cm-1": 152, "symmetry": "A", "area_percent_of_strongest": 100, "kinetic_energy_and_motion": "Te 42%, Cu 33%, Se 23%"}, {"frequency_cm-1": 153, "symmetry": "B", "area_percent_of_strongest": 7, "kinetic_energy_and_motion": "Cu 73%, Te 24%"}, {"frequency_cm-1": 165, "symmetry": "B", "area_percent_of_strongest": 4, "kinetic_energy_and_motion": "Te 57%, Cu 22%, Se 20%"}, {"frequency_cm-1": 170, "symmetry": "B", "area_percent_of_strongest": 16, "kinetic_energy_and_motion": "Te 48%, Cu 31%, Se 19%"}, {"frequency_cm-1": 171, "symmetry": "A", "area_percent_of_strongest": 44, "kinetic_energy_and_motion": "Cu 47%, Se 30%, Te 20%"}, {"frequency_cm-1": 173, "symmetry": "A", "area_percent_of_strongest": 13, "kinetic_energy_and_motion": "Cu 53%, Te 41%"}, {"frequency_cm-1": 186, "symmetry": "B", "area_percent_of_strongest": 33, "kinetic_energy_and_motion": "Se 54%, Cu 39%; stretches Cu–Se"}, {"frequency_cm-1": 291, "symmetry": "B", "area_percent_of_strongest": 1, "kinetic_energy_and_motion": "Al 82%, Te 18%"}, {"frequency_cm-1": 306, "symmetry": "A", "area_percent_of_strongest": 1, "kinetic_energy_and_motion": "Al 85%"}, {"frequency_cm-1": 315, "symmetry": "B", "area_percent_of_strongest": "<1", "kinetic_energy_and_motion": "Al 79%, Se 16%; stretches Al–Se"}, {"frequency_cm-1": 320, "symmetry": "A", "area_percent_of_strongest": "<1", "kinetic_energy_and_motion": "Al 90%"}, {"frequency_cm-1": 328, "symmetry": "B", "area_percent_of_strongest": 1, "kinetic_energy_and_motion": "Al 87%"}, {"frequency_cm-1": 343, "symmetry": "A", "area_percent_of_strongest": 3, "kinetic_energy_and_motion": "Al 89%; stretches Al–Se"}], "optical_modes_by_where_symmetry_allows_them": {"Raman and infrared": "10A + 11B"}, "mean_electronic_permittivity": 8.25}, "ground_state": {"method": "r²SCAN+rVV10", "program": "dft", "energy_above_hull_meV_per_atom": 13, "magnetic_order": "none"}, "notes_on_the_results": {"notes": ["The line at 145 cm⁻¹ is 72% as strong as the strongest, so the calculation's error could make them change places.", "In the vibration at 152 cm⁻¹, with the largest move of an atom taken as 0.1 Å, the first-order changes of length include +0.03 Å for Al–Se (2.43 Å long), −0.08 Å for Cu–Se (2.43 Å long), −0.09 to +0.09 Å for Cu–Te (2.56 to 2.58 Å long, and changing most at 2.58) and +0.03 to +0.05 Å for Al–Te (2.61 to 2.63 Å long).", "With a least direct gap of only 1.41 eV in r²SCAN+rVV10, the Raman strengths are rough, and in our test a gap of 1.2 eV gave ZnO the wrong strongest line. They grow fast as a gap narrows, so any error in the gap shows in them, and a laser of 2.33 eV that is near the real gap, or above it, gives other strengths, by resonance.", "Polar modes are given at their transverse frequencies, with only the Raman area that is scattered within about 15 cm⁻¹ of those. Their longitudinal and oblique waves scatter at other frequencies, up to 352 cm⁻¹, and are left out of the lines, the total and the shares."]}, "run_times": {"this_property": ["r²SCAN+rVV10 finite-difference Γ-point phonons with their ground state (8 atoms, 128 k-points): 2.6 min on 16 vCPUs (Intel Xeon).", "r²SCAN DFPT permittivity and Born charges with their ground state (8 atoms, 128 k-points, further k-points of its own for the field's response): 50 s on 16 vCPUs (AMD EPYC).", "r²SCAN DFPT Raman tensors and χ⁽²⁾ with their ground state (8 atoms, 4×4×4 k-mesh, 9×9×9 k-mesh for the density and further k-points of its own for the field's response): 10 min on 16 vCPUs (AMD EPYC).", "Together these used 3.6 vCPU-hours."]}}